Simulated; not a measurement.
{"step": "RhCl(PF3)2* + Al(CH3)2* → Al(CH3)2Cl* + Rh(PF3)2*", "face": "RhAl(110)", "about": "Part of a network of reactions for the thermal atomic layer deposition of RhAl on itself. The slab was cut from the crystal at rev-vdW-DF2's lattice (a = 2.990 Å), and is 6.4 Å thick, with its lowest 50% of atoms held and Al and Rh outermost. In rev-vdW-DF2 it had the lowest surface energy of 8 endings of 5 low-index faces that aren't polar, each in its smallest cell, at chemical potentials midway between those of the film's equilibria with its two neighbouring solids. In rev-vdW-DF2's tests of this slab with Cl, CO and an adatom, a finer k-mesh than the energies' moved an energy of adsorption by up to 0.04 eV (2.3%), a wider cell (where the site was the same) by 0.009 eV (0.5%), and more held layers by 0.06 eV (3.7%), where the percentages are of those energies' mean size.", "method": "Plane-wave PAW DFT in our DFT code. rev-vdW-DF2 made the structures and vibrations, from starts that learned potentials proposed, and r²SCAN+rVV10, optB88-vdW and RPBE are single points on those structures. optB88-vdW is close kin to rev-vdW-DF2, so their agreement shows little, and RPBE has no dispersion, so it binds large fragments too weakly. A star marks what is adsorbed. Each fragment is alone in its cell on a clean face, where a film that grows is crowded and rough. Energies are electronic, with no zero-point energy unless they say so. The slab is Al56Rh56, with its lowest 56 atoms held, in a cell of 1.77 nm² by 25 Å, with a dipole correction. Its k-mesh is 2×2 shifted for structures and 2×2 shifted for energies, which are extrapolated from a Gaussian smearing of 0.2 eV. Each energy had a search for lower electronic states. rev-vdW-DF2's also tested for a magnet, and the other methods have spin only where it found one. Wavenumbers are with the slab held still, so by the reduced mass the stretch of a bond to one of its atoms is too low, by up to about half where that atom is much the lighter. Reactants and products are each at their lowest found, and apart, from runs that aren't among those timed here. For a metal complex that any cycle doses, a whole silane, H2, O2, O3 and N2O, that is only among the forms in which it lands from the gas. Atoms count as bonded within 1.22 times the sum of their covalent radii plus 0.1 Å, and hollows of different stacking aren't told apart.", "search": "The learned potential PET-MAD began 18 scans and 40 guesses with the bonds half made, and refined the lowest, which it also tried at 24 other places. Another learned potential climbed from 32 copies of the lowest tops. DFT tried 2 of the lowest paths, and a lower one may exist. Moves between sites and conformers are taken to be faster than the step. One calculator jumped between all these structures, which is the likely cause of any warning on its trajectory's energy.", "known_errors": ["Against 15 barriers of small molecules on Ru, Rh, Ir and NiAl, derived from measurements (three are those of functionals that match molecular beams, one of them RPBE), the mean absolute error was 0.41 eV (46% of the mean size) in rev-vdW-DF2, 0.50 (55%) in r²SCAN+rVV10, 0.35 (39%) in optB88-vdW and 0.16 (18%) in RPBE. On average rev-vdW-DF2 put the 7 from the gas 0.56 eV (77%) too low, the 5 splittings on the surface 0.29 eV (31%) too low and the 3 recombinations 0.28 eV (22%) too high. In rev-vdW-DF2, 29 differences between them of over 0.2 eV (0.87 on average) were 58% off, and 86% had the right sign. So rev-vdW-DF2 missed our pass mark (0.2 eV and 25%, with differences under 50% off and 85% right in sign). RPBE met it. Trends between faces are barely tested. No measured case had a halogen, a precursor or a large ligand, or was on Mo or a silicide.", "In all 26 whole reactions that were checked against tabulated enthalpies (of metal halides, carbonyls and RuO₄), all four methods put the way from the gaseous precursor to the film too far uphill, by a mean 1.6 to 1.9 eV a molecule (47% to 57% of the mean size). Their spread doesn't show this error, and how it's shared among the steps is unknown.", "A random 162 steps were searched again on PET-MAD alone, about three times as hard and from another seed. In rev-vdW-DF2 its top was over 0.1 eV lower (about 14% of a typical barrier) in 24, and that much higher in 11. Only 10 of the lower ones were converged saddles that lead to the products, and those were at most 0.5 eV lower.", "As a test of the program alone, VASP made r²SCAN+rVV10 single points on the same structures for 1099 steps of smaller fragments without spin. Its barriers differed from our DFT code's by a mean 0.004 eV (0.6% of their mean size), and by at most 0.03."], "outcome": "On the lowest proposed path DFT couldn't converge this step's saddle, so the barrier is only an estimate, which may be too high or too low. The top is no stationary point: DFT relaxed it with its reacting coordinates held where PET-MAD's path was highest, and with springs on any other bond within the adsorbate that was about to part. ", "reaction_energy_eV": {"rev-vdW-DF2": -0.94, "r²SCAN+rVV10": -0.9, "optB88-vdW": -1.0, "RPBE": -0.97, "range": "0.10 eV, 10% of their mean size (0.10 eV without RPBE)", "signs": "agree"}, "in_rev-vdW-DF2": {"apart": {"RhCl(PF3)2*": "Rh to 2 Al and 2 Rh; Cl to 1 Rh", "Al(CH3)2*": "Al to 2 Al and 2 Rh; C to 1 Rh", "Al(CH3)2Cl*": "Al to 2 Al and 2 Rh; C to 1 Rh; Cl to 1 Al", "Rh(PF3)2*": "Rh to 2 Al and 2 Rh"}, "at_the_top": {"bonds_to_the_slab_Å": {"Rh1–Al(s)": [2.41, 2.47], "Rh1–Rh(s)": [2.86, 2.94], "Cl2–Rh(s)": [2.56], "Cl2–Al(s)": [2.61], "Al11–Rh(s)": [2.46]}, "own_bonds_Å": {"Rh1–Cl2": 2.81, "Rh1–P4": 2.19, "F3–P4": 1.59, "P4–F5": 1.59, "P4–F6": 1.59, "Rh1–P8": 2.2, "F7–P8": 1.58, "P8–F9": 1.59, "P8–F10": 1.59, "Al11–C12": 1.98, "Al11–C16": 1.98}, "bader_charge_e": -0.86, "bader_charges_e": {"Rh1": -0.79, "Cl2": -0.61, "F3": -0.79, "P4": 2.37, "F5": -0.81, "F6": -0.81, "F7": -0.79, "P8": 2.38, "F9": -0.81, "F10": -0.81, "Al11": 2.08, "C12": -0.73, "C16": -0.73}, "work_function_eV": {"clean": 5.02, "with_it": 5.32}, "d_band_centre_of_the_bonded_atoms_when_clean_eV": -1.62, "largest_move_of_a_slab_atom_Å": 0.13, "wavenumbers_cm-1": "26i 12 19 25 36 36 39 40 52 65 69 81 81 90 112 125 126 146 154 159 176 178 192 212 237 261 273 325 338 355 361 479 490 534 566 585 624 653 696 773 784 789 792 797 827 1159 1166 1383 1385 1394 1397 2905 2908 2973 2983 2986 2998", "structure_Å": "Rh1 0.00 0.00 1.82; Cl2 1.70 2.22 2.07; F3 0.57 -1.48 4.62; P4 0.76 -1.64 3.05; F5 2.28 -2.09 3.12; F6 0.11 -3.09 2.96; F7 -1.44 0.75 4.62; P8 -1.53 0.99 3.06; F9 -3.07 0.63 2.91; F10 -1.67 2.57 3.13; Al11 3.69 5.11 2.33; C12 5.17 4.36 3.39; H13 5.64 3.46 2.96; H14 4.85 4.12 4.42; H15 5.96 5.13 3.46; C16 2.20 5.91 3.35; H17 1.48 5.11 3.63; H18 1.62 6.69 2.84; H19 2.59 6.34 4.29; Al(s) 1.33 0.82 -0.09; Al(s) -1.27 -1.00 0.03; Rh(s) 1.26 -1.80 -0.13; Rh(s) -1.22 1.67 -0.16; Rh(s) 1.19 3.45 -0.11; Rh(s) 3.71 5.11 -0.14"}}, "notes": ["Whatever has over nine atoms other than H is in a wider cell than the rest. Each energy is taken against its own cell's clean slab.", "In rev-vdW-DF2, r²SCAN+rVV10, optB88-vdW, RPBE the top lies below the reactants or the products, so the barrier is only the rise to the higher of those."], "run_times": ["a search for a fragment's poses with the learned potential PET-MAD (122 atoms): 1,230 s on 16 vCPUs (AMD EPYC).", "a search for a step's saddles with the learned potential PET-MAD (131 atoms): 2,323 s on 16 vCPUs (AMD EPYC).", "rev-vdW-DF2 search for a saddle and its ends in our DFT code, with the learned potential PET-MAD choosing the steps (131 atoms): 5,091 s on 16 vCPUs (AMD EPYC).", "rev-vdW-DF2 relaxation of a slab in our DFT code (112 atoms): 67 s on 16 vCPUs (AMD EPYC).", "rev-vdW-DF2 single point on a slab in our DFT code, with a search for lower electronic states, 3 runs (112 to 131 atoms): 44 to 496 s each on 16 vCPUs (AMD EPYC).", "r²SCAN+rVV10 single point on a slab in our DFT code, with a search for lower electronic states, 2 runs (112 to 131 atoms): 207 to 223 s each on 16 vCPUs (AMD EPYC, Intel Xeon).", "optB88-vdW single point on a slab in our DFT code, with a search for lower electronic states, 2 runs (112 to 131 atoms): 58 to 87 s each on 16 vCPUs (AMD EPYC, Intel Xeon).", "RPBE single point on a slab in our DFT code, with a search for lower electronic states, 2 runs (112 to 131 atoms): 45 to 57 s each on 16 vCPUs (AMD EPYC).", "searches for saddles and their ends with a learned potential, and not DFT (131 atoms): 14 s on one shared H100.", "rev-vdW-DF2 force constants of an adsorbate by finite differences in our DFT code, 4 runs (131 atoms): 674 to 1,576 s each on 16 vCPUs (AMD EPYC, Intel Xeon)."]}